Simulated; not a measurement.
{"formula": "Mn2O(PO4)", "space_group": "P-1", "property": "relaxed structure and formation energy", "method": {"name": "r²SCAN+U (U = 1.7 eV on Mn)", "program": "dft", "known_error": "On oxides and halides with a U in our tests, it missed measured formation enthalpies by 0.03 eV per atom and volumes by 1% on average. Its competing phases and elements may have used any of our builds. Put on one zero, their energies agreed within 0.13 meV per atom in nine of ten, but about one magnetic run in fifty ended in another state."}, "notes": ["A learned potential took the relaxation's first steps, and DFT finished it. No distortion of lower symmetry was looked for, except any that an order of spins or orbitals brings, so the crystal may be unstable against one.", "The hull is built from a list of measured and predicted phases of these elements, in the same method. Most of those were relaxed by a learned potential and then loosely by DFT, which in a few left the potential's cell as it was.", "The energies of the metals with a U, and of O₂, F₂ and Cl₂, each have a shift that is fitted to measured formation enthalpies.", "A label such as Mn1 counts that element's sites, in the structure's order.", "The formation energy is relative to Mn's fitted energy, black P (measured enthalpies usually start from red P or else from white P, which lies higher) and O₂'s fitted energy.", "The relaxed crystal is itself among the listed phases, one from the Materials Project.", "Its gap is called direct or indirect in the zone of the magnetic cell, which is twice as large as the crystal's primitive cell and folds its bands.", "In our tests on oxides, the gap in r²SCAN with a U missed measured ones by 0.5 eV on average, and was about as often too wide as too narrow.", "r²SCAN+U can choose the wrong magnetic order, or give one to a crystal that really has none."], "caution": "Some of these results are doubtful; see the notes after them.", "values": {"formation_energy_eV_per_atom": -2.325, "energy_above_hull_meV_per_atom": 0, "band_gap_eV": 0.63, "gap_is_direct": true, "least_direct_gap_eV": 0.63, "density_g_per_cm3": 4.09, "volume_Å3_per_atom": 11.21, "magnetic_order": "antiferromagnetic", "kind_of_order_is_decided_in_this_method": true, "net_moment_μB_per_formula_unit": 0.0, "dimensions_of_bonding": 3, "is_polar": false, "nearest_neighbours_Å": {"P–O": 1.52, "Mn–O": 1.9}, "neighbours": {"Mn1": "6 O (4 at 1.90 to 1.99 and 2 at 2.26 to 2.28 Å) [MnO₆ octahedron, uneven bonds, angles 77 to 99°]", "Mn2": "6 O (4 at 1.92 to 1.99 and 2 at 2.36 to 2.37 Å)", "Mn3": "6 O (5 at 2.02 to 2.18 and 1 at 2.73 Å) and 4 Mn at 3.07 to 3.14 Å [MnO₆ octahedron, uneven bonds, angles 72 to 117°; 1 more O at 3.19 Å]", "Mn4": "6 O at 2.10 to 2.28 Å [MnO₆ octahedron, angles 75 to 119°]", "P1 and P2": "4 O at 1.52 to 1.57 Å", "O1, O4, O5, O9 and O10": "1 P at 1.52 to 1.56 Å and 2 Mn at 1.99 to 2.37 Å", "O2 and O6": "1 P at 1.56 to 1.57 Å and 2 Mn (1 at 1.97 to 1.98 and 1 at 2.28 Å)", "O3": "4 Mn at 1.90 to 2.36 Å", "O7": "4 Mn (1 at 1.92, 1 at 1.95 and 2 at 2.15 Å)", "O8": "1 P at 1.52 Å and 2 Mn at 2.02 and 2.73 Å"}, "shortest_distances_of_other_pairs_Å": {"Mn–Mn": 3.04}, "lowest_mixture_of_other_formulas": [{"formula": "Mn2P2O7", "space_group": "C2/m", "share_of_atoms": 0.458, "formation_energy_eV_per_atom": -2.459}, {"formula": "Mn7O8(PO4)", "space_group": "I4_1/acd", "share_of_atoms": 0.417, "formation_energy_eV_per_atom": -2.173, "structure_is_by_analogy": true}, {"formula": "MnPO4", "space_group": "P2_1/c", "share_of_atoms": 0.125, "formation_energy_eV_per_atom": -2.34, "structure_is_by_analogy": true}], "energy_above_that_mixture_meV_per_atom": 0}, "structure": {"cell": {"a": 6.098, "b": 7.302, "c": 8.474, "alpha": 74.4, "beta": 88.14, "gamma": 80.71}, "sites": [["Mn", "2i", 0.0251, 0.3289, 0.2949], ["Mn", "2i", 0.1445, 0.8884, 0.3775], ["Mn", "2i", 0.3066, 0.137, 0.0474], ["Mn", "2i", 0.4635, 0.7128, 0.6985], ["P", "2i", 0.2167, 0.6966, 0.0662], ["P", "2i", 0.2907, 0.2889, 0.6634], ["O", "2i", 0.017, 0.7077, 0.9585], ["O", "2i", 0.0759, 0.2886, 0.5681], ["O", "2i", 0.1495, 0.8642, 0.6081], ["O", "2i", 0.1841, 0.8655, 0.1489], ["O", "2i", 0.2412, 0.5065, 0.2069], ["O", "2i", 0.248, 0.4803, 0.7182], ["O", "2i", 0.2704, 0.1265, 0.3022], ["O", "2i", 0.3269, 0.1171, 0.814], ["O", "2i", 0.4258, 0.7073, 0.9616], ["O", "2i", 0.4931, 0.2855, 0.553]], "relaxed_in": "r²SCAN+U (U = 1.7 eV on Mn)", "before_relaxation": {"source": "a calculated one from the Materials Project", "space_group": "P-1", "cell": {"a": 6.066, "b": 7.303, "c": 8.432, "alpha": 74.29, "beta": 88.47, "gamma": 80.66}, "sites": [["Mn", "2i", 0.025, 0.331, 0.2942], ["Mn", "2i", 0.1439, 0.8909, 0.3779], ["Mn", "2i", 0.3098, 0.1388, 0.051], ["Mn", "2i", 0.4638, 0.7098, 0.6979], ["P", "2i", 0.2157, 0.6987, 0.0655], ["P", "2i", 0.2944, 0.2878, 0.665], ["O", "2i", 0.0137, 0.7071, 0.959], ["O", "2i", 0.0797, 0.2855, 0.5697], ["O", "2i", 0.15, 0.8625, 0.6119], ["O", "2i", 0.1844, 0.8685, 0.1461], ["O", "2i", 0.2421, 0.5094, 0.2079], ["O", "2i", 0.2513, 0.4798, 0.7181], ["O", "2i", 0.2735, 0.1293, 0.301], ["O", "2i", 0.3329, 0.1179, 0.8188], ["O", "2i", 0.424, 0.7074, 0.9593], ["O", "2i", 0.4971, 0.2832, 0.5546]]}}, "notes_on_the_results": {"notes": ["Through its 6 O, each Mn shares edges with 4 to 5 Mn, and corners with 0 to 2 Mn (Mn–O–Mn 147 to 150°) and 3 to 5 P. Through its 4 O, each P shares corners with 8 Mn.", "Another structure of this formula, one from the Materials Project in space group Pnnm, lies 6 meV per atom above the crystal.", "Occupations of the d shells' natural orbitals, out of 1 for each spin, with U = 1.7 eV on Mn: Mn1, majority 1.00, 0.99 × 2, 0.98, 0.50 and minority 0.24, 0.12, 0.08, 0.06, 0.05; Mn2, majority 1.00 × 2, 0.99, 0.98, 0.53 and minority 0.21, 0.11, 0.07, 0.06, 0.05; Mn3, majority 1.00 × 2, 0.99 × 2, 0.97 and minority 0.11, 0.06, 0.03 × 2, 0.02; Mn4, majority 1.00 × 2, 0.99, 0.98, 0.97 and minority 0.09, 0.08, 0.03, 0.02 × 2.", "The electrons with a U may settle in several states, and this is the lowest that a search found in this cell."]}, "run_times": {"relaxation_and_ground_state": ["The learned potential PET-OMat, first guess at the structure, which DFT may not use (32 atoms): 19 s on 4 vCPUs (Intel Xeon).", "r²SCAN+U single point, 61 runs (spin-polarised): from 13 s (32 atoms, 36 k-points) to 3.2 min (64 atoms, 72 k-points) on 16 vCPUs, summing to 45 min.", "r²SCAN+U search for the lowest filling of the orbitals (32 atoms, 8 k-points, spin-polarised, light settings): 3.2 min on 4 vCPUs (Intel Xeon).", "r²SCAN+U search for the lowest filling of the orbitals (64 atoms, 4 k-points, spin-polarised, light settings): 28 s on 16 vCPUs (Intel Xeon).", "r²SCAN+U relaxation, 5 runs (spin-polarised, 8 steps): from 66 s (32 atoms, 60 k-points) to 2.9 min (64 atoms, 72 k-points) on 16 vCPUs, summing to 8.2 min.", "r²SCAN+U single point with band energies, 3 runs (64 atoms, 72 k-points, spin-polarised): from 3.0 min (bands at 15 k-points) to 5.4 min (bands at 137 k-points) on 16 vCPUs (Intel Xeon), summing to 12 min.", "Together these used 18 vCPU-hours."]}}